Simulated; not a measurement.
{"formula": "La6InBi", "space_group": "P4/mmm", "property": "magnetic moments under pressure", "method": {"name": "r²SCAN, from cells of slightly less and more volume with the shape and atoms relaxed, at 0 K", "program": "dft", "known_error": "In our tests of r²SCAN on three strongly magnetic metals, the net moment's fall with pressure was within 12% of the measured one in two of them, but three times too small in YFe₂, and in 29 crystals whose d ln m/d ln V was 1 or more, another meta-GGA found no magnetic order in half, and typically differed by a factor of two in the rest."}, "notes": ["The values leave out spin–orbit coupling."], "caution": "The crystal's structure or ground state is in some doubt; see the notes after the results.", "structure": {"cell": {"a": 5.085, "c": 10.133}, "sites": [["La", "1a", 0, 0, 0], ["La", "1b", 0, 0, 0.5], ["La", "4i", 0, 0.5, 0.2486], ["In", "1c", 0.5, 0.5, 0], ["Bi", "1d", 0.5, 0.5, 0.5]], "relaxed_in": "r²SCAN", "starting_structure": "a calculated one from the Alexandria database"}, "values": {"log_moment_slope_with_log_volume": 11.2, "hydrostatic_bulk_modulus_GPa": 39.7}, "ground_state": {"method": "r²SCAN", "program": "dft", "energy_above_hull_meV_per_atom": 44, "magnetic_order": "ferromagnetic", "kind_of_order_is_decided_in_this_method": false}, "notes_on_the_results": {"notes": ["With 2% less and more volume (steps of 0.02 in ln V), and the shape and atoms relaxed, in the same magnetic order, the pressure changes by +0.82 and −0.77 GPa, which is a bulk modulus of 39.7 GPa. Each 1% of volume changes a by 0.35% and c by 0.31%.", "The integral of the spin density's size, which is 0.17 μB per atom, changes by −24.93% when squeezed and by +19.84% when stretched, so d ln m/d ln V is 11.19. The net moment changes by −0.354 and +0.267 μB per formula unit.", "The remaining notes are on the crystal's structure and ground state.", "The magnetic order is undecided, since the lowest states are too close to rank with confidence. DFT often gives a metal weak moments that the real one lacks, so this one's may not be real."]}, "run_times": {"this_property": ["r²SCAN relaxation in a fixed cell, 5 runs (8 atoms, 384 k-points, spin-polarised): from 25 s (1 step) to 51 s (3 steps) on 16 vCPUs, summing to 3.0 min."]}}